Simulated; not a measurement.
{"material": "amorphous Ta₇₂W₂₈ oxide", "nominal_atomic_percent": {"O": 72.53, "Ta": 19.78, "W": 7.69}, "how_its_cells_were_made": "The learned potential PET-MAD-S 1.6 cooled 6 melts of about 101 atoms (starting temperature 4200 to 4500 K) at 91 to 98 K/ps, with its pressure corrected to DFT's, to 45% of their starting temperature, and then to 300 K in a few ps. VASP, in r²SCAN+rVV10 without spin, then relaxed each glass's atoms and volume at 0 K. Springs kept the hot anions from pairing. So fast a quench leaves more disorder than a real glass has, and the composition may really crystallise or unmix.", "cell": "Number 6 of 6. One cell's values scatter about the glass's.", "atoms_in_the_cell": {"O": 74, "Ta": 20, "W": 8}, "structure": {"method": "A learned potential's quench, last relaxed in r²SCAN+rVV10 by our DFT code.", "cubic_cell_side_angstrom": 11.779, "positions_angstrom": {"O": [[7.33, 8.76, 0.47], [11.0, 6.38, 8.64], [8.7, 10.68, 10.13], [4.78, 5.78, 9.02], [4.58, 6.85, 1.08], [0.51, 11.24, 4.37], [2.49, 10.13, 9.99], [9.26, 8.14, 2.68], [2.79, 9.27, 1.57], [5.79, 1.77, 10.42], [10.34, 0.95, 8.67], [7.41, 5.97, 2.19], [5.66, 11.59, 5.66], [11.37, 2.35, 1.08], [0.27, 3.23, 9.49], [10.6, 1.45, 3.45], [2.93, 3.4, 9.98], [10.38, 3.47, 7.29], [6.09, 7.17, 6.91], [4.65, 6.48, 5.09], [4.02, 8.19, 8.13], [11.68, 4.96, 2.44], [11.31, 3.48, 4.63], [11.74, 8.01, 6.35], [3.91, 2.82, 4.9], [4.28, 10.95, 7.91], [3.33, 4.81, 3.18], [4.49, 2.05, 7.89], [9.1, 3.84, 2.67], [6.84, 0.44, 7.89], [1.67, 5.37, 8.72], [3.46, 1.86, 0.98], [1.92, 6.66, 1.77], [10.24, 8.96, 9.51], [7.52, 6.68, 4.78], [9.6, 7.37, 11.14], [9.91, 5.82, 4.44], [1.58, 2.98, 7.0], [1.24, 0.83, 8.32], [2.98, 0.84, 6.13], [9.73, 9.84, 0.46], [11.47, 10.35, 7.66], [6.28, 4.32, 4.06], [11.15, 1.11, 6.13], [1.39, 2.91, 2.83], [11.77, 5.47, 6.43], [6.53, 6.42, 11.39], [8.58, 4.03, 5.46], [7.29, 9.49, 5.61], [0.99, 8.01, 8.87], [3.53, 0.8, 10.04], [5.55, 10.65, 10.04], [1.43, 0.03, 1.97], [0.12, 9.39, 2.23], [2.45, 6.78, 6.76], [4.61, 9.08, 5.57], [8.86, 10.69, 7.55], [9.61, 10.99, 3.12], [4.12, 8.17, 10.82], [0.95, 8.09, 11.41], [11.6, 11.11, 10.2], [3.27, 10.89, 4.0], [8.62, 0.5, 5.26], [0.13, 5.6, 10.97], [1.45, 8.89, 4.36], [6.02, 8.16, 3.14], [1.77, 3.9, 0.45], [10.37, 10.21, 5.41], [2.81, 6.0, 11.09], [7.42, 8.36, 9.56], [4.91, 4.13, 11.53], [2.15, 10.21, 6.58], [4.1, 4.54, 6.59], [1.32, 1.34, 11.22]], "Ta": [[6.19, 8.01, 5.07], [0.51, 9.78, 5.8], [10.84, 3.21, 2.64], [3.9, 10.78, 5.82], [4.81, 5.89, 10.93], [8.08, 5.15, 3.84], [1.49, 1.73, 1.3], [4.42, 6.49, 7.28], [4.14, 9.5, 9.43], [11.29, 7.36, 10.22], [5.36, 0.5, 9.02], [11.57, 2.13, 7.85], [1.84, 10.15, 2.97], [1.54, 0.02, 9.93], [7.45, 11.26, 6.31], [1.73, 4.81, 2.09], [6.42, 7.34, 1.41], [4.12, 2.4, 11.09], [2.6, 7.74, 0.39], [4.54, 4.64, 4.59]], "W": [[10.45, 0.17, 4.73], [10.2, 10.81, 8.84], [0.79, 6.86, 7.48], [1.39, 4.48, 10.2], [3.28, 2.5, 6.62], [10.37, 4.54, 5.67], [8.51, 8.92, 10.74], [10.1, 9.55, 2.16]]}}, "density": {"method": "The volume that VASP's r²SCAN+rVV10 gave after the learned potential's quench.", "known_error": "It was 4% from the measured density (root mean square) in 45 oxide glasses and dense films.", "g_per_cm3": 6.38}, "thermal_conductivity": {"method": "Calculated by the harmonic theory of Allen and Feldman, in r²SCAN+rVV10 without spin, by our plane-wave PAW DFT code. That relaxed the cell's atoms again at its volume, to 0.003 eV/Å, and found its force constants by perturbation theory, at 500 eV and Γ. They were interpolated to 4×4×4 wavevectors, with the long-ranged forces of the Born charges. A mode's diffusivity sums its couplings to the others by the heat flux, and we gave that sum's delta function a Gaussian's standard deviation of 1.1 meV, which is four spacings of the lower half of the modes. The modes have Bose–Einstein statistics, and the structure is frozen at every temperature. Anharmonicity, the long free paths of sound waves, any electrons' heat and a film's interfaces are left out.", "known_error": "It usually reads low, and it failed its check on films. For about 55 bulk oxide glasses at room temperature, it gave a median 0.8 of the measured value, and 0.65 to 1.1 for eight in ten. About a quarter of those were measured as diffusivities, which we multiplied by our own heat capacities. For 19 oxide and nitride films the median was 0.8 too, but that range was 0.5 to 1.6, and it predicted the changes between one laboratory's films no better than assuming none. In–Zn and In–Ga–Zn oxides read 0.45 to 0.75, and no oxide of Hf or Zr could be checked. Other temperatures are nearly unchecked, and the cold values can be much lower still, as Si₃N₄'s was at 100 K.", "at_300_k_w_per_m_k": 0.536, "along_x_y_and_z_at_300_k_w_per_m_k": [0.493, 0.561, 0.553], "by_temperature_w_per_m_k": {"100 K": 0.286, "150 K": 0.378, "200 K": 0.446, "250 K": 0.497, "300 K": 0.536, "400 K": 0.587, "500 K": 0.618, "600 K": 0.638}}, "dielectric_response": {"method": "Perturbation theory in r²SCAN+rVV10 by our DFT code, on a shifted 2×2×2 mesh, with the ions' part from the harmonic modes at Γ. One soft mode can dominate that part in a cell.", "known_error": "These weren't themselves checked against measurements. In 356 oxide cells both constants were a median 2% above those of a method in VASP, whose static constant erred by about 25% against measured oxides. That one was 1.6 to 1.8 times too high for five of nine films with much La or Zr, and only 0.4 to 0.6 of the four highest measured constants, those of Nb₂O₅, SrTa₂O₆, LaLuO₃ and a bismuth borate.", "electronic_dielectric_constant": 3.88, "static_dielectric_constant": 20.5, "mean_born_charges_e": {"O": -2.39, "Ta": 6.34, "W": 6.26}}, "run_times": ["r²SCAN+rVV10 relaxation, perturbation theory with a field and Allen–Feldman sums in our DFT code (102 atoms): 1,452 s on 16 vCPUs (AMD EPYC)."]}